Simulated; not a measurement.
{"formula": "FeNi3Pd", "space_group": "P-1", "property": "band gap", "method": {"name": "HSE06, without phonons or spin–orbit coupling", "program": "dft", "known_error": "In our tests HSE06 closed several narrow gaps, of up to 0.3 eV, and an optical one of 0.75 eV. A zero can also be false where the real crystal has a lower symmetry."}, "notes": ["The remaining notes are on the crystal's structure and ground state.", "r²SCAN puts the magnetic metals Cr, Fe and Co too low in energy beside many of their compounds, so one that has been made can seem unstable, most of all where that element is among its competing phases.", "r²SCAN can give a metal moments that are too large, or that the real one lacks, and can choose the wrong order."], "values": {"band_gap_eV": 0.0}, "structure": {"cell": {"a": 4.411, "b": 5.165, "c": 5.653, "alpha": 76.83, "beta": 75.74, "gamma": 73.37}, "sites": [["Fe", "2i", 0.2189, 0.2931, 0.587], ["Ni", "2i", 0.199, 0.7982, 0.5913], ["Ni", "2i", 0.4038, 0.5944, 0.2103], ["Ni", "2i", 0.4064, 0.0942, 0.2101], ["Pd", "1a", 0, 0, 0], ["Pd", "1c", 0, 0.5, 0]], "relaxed_in": "r²SCAN", "starting_structure": "a calculated one from the Alexandria database"}, "ground_state": {"method": "r²SCAN", "program": "dft", "energy_above_hull_meV_per_atom": 73, "band_gap_eV": 0.0, "magnetic_order": "ferromagnetic"}, "notes_on_the_results": {"notes": ["Neither spin has a gap at the Fermi level in HSE06.", "HSE06's result is from a start with a U on the d or f orbitals (but none in the result), which ends 4 meV per atom below the usual start, with no atom moved."]}, "run_times": {"this_property": ["HSE06 single point with band energies, 2 runs (10 atoms, 140 k-points, bands at 18 k-points, spin-polarised): 96 s to 2.6 min each on 16 vCPUs.", "HSE06 single point (10 atoms, 140 k-points, spin-polarised): 2.7 min on 16 vCPUs (Intel Xeon).", "Together these used 1.8 vCPU-hours."]}}